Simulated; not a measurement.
{"material": "La₃In on Ge(110)", "family": "metallic compounds on silicon and germanium", "design": {"semiconductor": "Ge", "face": "(110)", "contact": "La3In"}, "name": "La₃In on Ge(110)", "semiconductor": "Ge", "semiconductor_face": "(110)", "contact": "La3In", "contact_structure": "relaxed from COD 1538828", "contact_space_group": "Pm-3m", "spin": "none, so any magnetic order is left out", "terminating_element": null, "segregated_element": null, "method": "Periodic cells of alternating semiconductor and contact, each with two interfaces and its own orientation of the contact, which takes the strain. The learned potential PET-MAD chose each cell's endings and arrangement. Our DFT code then relaxed all but the semiconductor's middle in r²SCAN (PAW, 480 eV). A barrier joins r²SCAN's Fermi level to the bulk's HSE06 band edges through the electrostatic potential in that middle, with spin–orbit coupling in the valence edge. It and the interface energy are means of the cell's two interfaces. The interface energy is against the bulk semiconductor and the strained contact, whose strain energy is the learned potential's, at the chemical potentials given, which are in the middle of any range that is left free, and against the pure element for any added atoms. That with no reservoir has each cell at the potentials that favour it least, of those that the two crystals allow. A relaxation has settled once its forces are under 0.12 eV/Å and the next step promises under 0.03 eV, or once they are under 0.35 eV/Å and two steps have gained under 0.03 eV.", "check_against_measurements": {"summary": "This method failed its comparison with measurements on such contacts. Against published barriers of 12 compound contacts on Si and Ge, half of them sputtered nitrides and most with one reading, it was 0.30 eV off (root mean square). The difference between two contacts was 0.36 eV off, which is worse than the 0.26 eV of predicting none, and had the right sign in only 7 of 18 pairs that differ by 0.2 eV or more. Three of the nitrides, including the worst miss, had an amorphous layer at the interface, which the calculation lacks, but it fails without them too. SiGe and interface energies are unchecked. So these values are this method's, and aren't known to be a real contact's.", "properties": {}}, "known_limit": "In the comparison with measurements, six of the seven contacts on Ge whose electron barriers were calculated under 0.35 eV measure 0.49 to 0.60 eV. So a low calculated electron barrier on Ge, or a high one for holes, is probably not a real contact's.", "notes": ["every interface is clean and at 0 K; the search lets the outer 3 to 4 Å of each crystal mix, which for a reactive metal can take up most or all of the contact, as that may be only 11 Å thick", "the search is short and can miss the lowest arrangement, and the barriers have no image lowering or band bending", "the k-mesh is shifted to leave out the zone's centre, so states at a band's very edge aren't sampled; a negative barrier means that the Fermi level lies in the band, and its size is rough", "VASP supplied the band edges' small steps from the k-mesh to the true extrema, and the spin–orbit shift"], "caution": "Some of these results are doubtful; see the notes after them.", "electron_barrier_eV": 0.6, "hole_barrier_eV": 0.05, "hse06_band_gap_eV": 0.65, "interface_energy_J_per_m2": -1.91, "interface_energy_with_no_reservoir_J_per_m2": -1.69, "values_are": "means over the cells", "cells_without_a_result": 0, "barrier_standard_error_eV": 0.14, "barrier_standard_error_is": "from the 0.14 eV by which such a contact's cells usually scatter", "chemical_potentials_against_the_elements_eV": {"Ge": 0.0, "La": -0.26, "In": -0.79}, "cells": [{"contact_face": "(110)", "contact_strains_percent": [-3.1, -3.1], "area_angstrom2": 68.3, "formula": "Ge82In6La25", "electron_barrier_eV": 0.6, "hole_barrier_eV": 0.05, "interface_energy_J_per_m2": -1.91, "k_mesh": [4, 4, 1], "largest_force_eV_per_angstrom": 0.101, "relaxation_settled": true, "thickest_mixed_layer_angstrom": 7.2, "contact_atoms": 31, "contact_atoms_over_3.6_angstrom_from_the_semiconductors": 6, "structure_from_the_learned_potential": {"lattice_angstrom": [[4.013, 5.676, 0.0], [-8.027, 5.676, 0.0], [0.245, 0.004, 42.221]], "species": ["Ge", "In", "In", "Ge", "La", "Ge", "Ge", "La", "La", "Ge", "Ge", "Ge", "Ge", "La", "La", "Ge", "Ge", "La", "Ge", "La", "Ge", "Ge", "Ge", "Ge", "Ge", "Ge", "Ge", "Ge", "Ge", "Ge", "Ge", "Ge", "Ge", "Ge", "Ge", "Ge", "Ge", "Ge", "Ge", "Ge", "Ge", "Ge", "Ge", "Ge", "Ge", "Ge", "Ge", "Ge", "Ge", "Ge", "Ge", "Ge", "Ge", "Ge", "Ge", "Ge", "Ge", "Ge", "Ge", "Ge", "Ge", "Ge", "Ge", "Ge", "Ge", "Ge", "Ge", "Ge", "Ge", "Ge", "Ge", "Ge", "Ge", "Ge", "Ge", "Ge", "Ge", "Ge", "Ge", "Ge", "Ge", "Ge", "Ge", "Ge", "Ge", "Ge", "La", "La", "Ge", "La", "La", "Ge", "Ge", "Ge", "La", "La", "Ge", "La", "La", "In", "In", "La", "La", "La", "La", "La", "La", "In", "In", "La", "La", "La", "La"], "cartesian_positions_angstrom": [[1.512, 3.886, -18.877], [-0.152, 1.672, -18.272], [-4.161, 3.995, -18.177], [-0.096, 5.072, -16.983], [-2.174, 7.308, -16.644], [-4.871, 5.72, -16.233], [-7.406, 5.416, -16.397], [-2.016, 2.787, -15.68], [-5.899, 8.71, -15.891], [-4.811, 3.244, -14.145], [-3.192, 5.324, -14.276], [-3.499, 7.804, -13.808], [3.007, 5.411, -14.443], [-0.163, 5.942, -13.68], [-6.17, 5.914, -12.9], [0.217, 2.993, -13.449], [-2.039, 8.716, -11.908], [-5.3, 9.551, -11.825], [2.607, 7.028, -12.735], [-2.63, 3.815, -11.621], [-4.188, 5.804, -10.101], [-6.105, 7.286, -9.994], [-0.012, 5.466, -10.266], [-1.971, 7.042, -10.072], [0.167, -0.018, -9.984], [2.035, 6.911, -10.094], [-4.015, 4.307, -8.088], [-6.034, 8.592, -7.963], [-0.047, 4.285, -8.074], [-1.956, 8.48, -8.036], [-3.957, 9.909, -8.003], [-2.035, 2.805, -8.077], [-2.007, 7.095, -6.02], [-6.02, 7.095, -6.02], [2.007, 7.095, -6.02], [-4.013, 5.676, -6.02], [-8.027, 5.676, -6.02], [0.0, 5.676, -6.02], [-4.013, 4.257, -4.013], [-4.013, 9.932, -4.013], [0.0, 4.257, -4.013], [-2.007, 8.514, -4.013], [-6.02, 8.514, -4.013], [-2.007, 2.838, -4.013], [-2.007, 7.095, -2.007], [-6.02, 7.095, -2.007], [2.007, 7.095, -2.007], [-4.013, 5.676, -2.007], [-8.027, 5.676, -2.007], [0.0, 5.676, -2.007], [-4.013, 4.257, 0.0], [-4.013, 9.932, 0.0], [0.0, 4.257, 0.0], [-2.007, 8.514, 0.0], [-6.02, 8.514, 0.0], [-2.007, 2.838, 0.0], [-2.007, 7.095, 2.007], [-6.02, 7.095, 2.007], [2.007, 7.095, 2.007], [-4.013, 5.676, 2.007], [-8.027, 5.676, 2.007], [0.0, 5.676, 2.007], [-4.013, 4.257, 4.013], [-4.013, 9.932, 4.013], [0.0, 4.257, 4.013], [-2.007, 8.514, 4.013], [-6.02, 8.514, 4.013], [-2.007, 2.838, 4.013], [-2.007, 7.095, 6.02], [-6.02, 7.095, 6.02], [2.007, 7.095, 6.02], [-4.013, 5.676, 6.02], [-8.027, 5.676, 6.02], [0.0, 5.676, 6.02], [-3.953, 9.938, 8.023], [-1.993, 8.441, 8.081], [-4.043, 4.258, 8.069], [-0.015, 4.243, 8.004], [-2.028, 2.789, 8.058], [2.03, 2.879, 8.026], [-7.839, 5.726, 10.022], [-2.095, 6.997, 10.1], [-0.147, 5.404, 10.157], [-4.134, 5.612, 10.152], [1.899, 6.997, 10.071], [-5.947, 7.409, 10.192], [-0.257, 8.59, 11.796], [1.91, 4.734, 12.293], [-3.048, 10.38, 12.263], [-0.208, 2.136, 12.339], [-3.9, 7.237, 12.77], [-1.011, 5.784, 13.339], [1.052, 7.05, 14.084], [-6.433, 8.311, 14.748], [-6.263, 5.295, 15.045], [-1.581, 3.586, 15.308], [-4.12, 8.611, 15.77], [-1.415, 7.28, 16.109], [1.796, 5.16, 16.443], [0.254, 1.804, 17.346], [-3.889, 4.55, 17.34], [-4.698, 7.478, 18.628], [-0.9, 4.714, 18.905], [-3.012, 10.044, 18.474], [1.289, 7.623, 19.164], [0.682, 1.705, 20.736], [-4.409, 4.6, 20.766], [2.281, 4.668, 20.403], [-1.97, 7.348, 20.679], [-3.295, 9.906, 22.771], [0.987, 6.846, 22.766], [-4.585, 6.996, 22.889], [-1.106, 4.495, 22.379]]}, "structure_relaxed_in_r2scan": {"lattice_angstrom": [[4.013, 5.676, 0.0], [-8.027, 5.676, 0.0], [0.198, 0.324, 42.253]], "species": ["Ge", "In", "In", "Ge", "La", "Ge", "Ge", "La", "La", "Ge", "Ge", "Ge", "Ge", "La", "La", "Ge", "Ge", "La", "Ge", "La", "Ge", "Ge", "Ge", "Ge", "Ge", "Ge", "Ge", "Ge", "Ge", "Ge", "Ge", "Ge", "Ge", "Ge", "Ge", "Ge", "Ge", "Ge", "Ge", "Ge", "Ge", "Ge", "Ge", "Ge", "Ge", "Ge", "Ge", "Ge", "Ge", "Ge", "Ge", "Ge", "Ge", "Ge", "Ge", "Ge", "Ge", "Ge", "Ge", "Ge", "Ge", "Ge", "Ge", "Ge", "Ge", "Ge", "Ge", "Ge", "Ge", "Ge", "Ge", "Ge", "Ge", "Ge", "Ge", "Ge", "Ge", "Ge", "Ge", "Ge", "Ge", "Ge", "Ge", "Ge", "Ge", "Ge", "La", "La", "Ge", "La", "La", "Ge", "Ge", "Ge", "La", "La", "Ge", "La", "La", "In", "In", "La", "La", "La", "La", "La", "La", "In", "In", "La", "La", "La", "La"], "cartesian_positions_angstrom": [[1.437, 3.822, -18.733], [-0.124, 1.515, -18.278], [-4.263, 3.893, -18.301], [-0.096, 5.13, -16.892], [-2.157, 7.465, -16.45], [-4.751, 5.594, -16.296], [-7.346, 5.355, -16.359], [-1.988, 2.79, -15.718], [-5.881, 8.576, -15.838], [-4.63, 3.243, -14.002], [-3.18, 5.291, -14.248], [-3.73, 7.639, -13.698], [2.934, 5.427, -14.513], [-0.104, 5.958, -13.658], [-6.213, 5.85, -12.826], [0.169, 3.009, -13.426], [-2.119, 8.564, -12.019], [-5.336, 9.498, -11.83], [2.673, 6.981, -12.692], [-2.407, 3.842, -11.538], [-4.188, 5.74, -10.134], [-6.1, 7.245, -9.992], [0.004, 5.521, -10.21], [-1.991, 7.051, -10.043], [0.129, -0.028, -9.99], [2.032, 6.924, -9.978], [-4.032, 4.316, -8.08], [-6.029, 8.564, -7.963], [-0.024, 4.279, -8.058], [-1.969, 8.491, -8.025], [-3.972, 9.905, -7.999], [-2.039, 2.858, -8.023], [-2.007, 7.095, -6.02], [-6.02, 7.095, -6.02], [2.007, 7.095, -6.02], [-4.013, 5.676, -6.02], [-8.027, 5.676, -6.02], [0.0, 5.676, -6.02], [-4.013, 4.257, -4.013], [-4.013, 9.932, -4.013], [0.0, 4.257, -4.013], [-2.007, 8.514, -4.013], [-6.02, 8.514, -4.013], [-2.007, 2.838, -4.013], [-2.007, 7.095, -2.007], [-6.02, 7.095, -2.007], [2.007, 7.095, -2.007], [-4.013, 5.676, -2.007], [-8.027, 5.676, -2.007], [0.0, 5.676, -2.007], [-4.013, 4.257, 0.0], [-4.013, 9.932, 0.0], [0.0, 4.257, 0.0], [-2.007, 8.514, 0.0], [-6.02, 8.514, 0.0], [-2.007, 2.838, 0.0], [-2.007, 7.095, 2.007], [-6.02, 7.095, 2.007], [2.007, 7.095, 2.007], [-4.013, 5.676, 2.007], [-8.027, 5.676, 2.007], [0.0, 5.676, 2.007], [-4.013, 4.257, 4.013], [-4.013, 9.932, 4.013], [0.0, 4.257, 4.013], [-2.007, 8.514, 4.013], [-6.02, 8.514, 4.013], [-2.007, 2.838, 4.013], [-2.007, 7.095, 6.02], [-6.02, 7.095, 6.02], [2.007, 7.095, 6.02], [-4.013, 5.676, 6.02], [-8.027, 5.676, 6.02], [0.0, 5.676, 6.02], [-3.962, 9.931, 8.012], [-1.996, 8.441, 8.076], [-4.041, 4.261, 8.052], [0.004, 4.242, 7.996], [-2.016, 2.803, 8.055], [2.031, 2.876, 8.001], [-7.859, 5.695, 10.04], [-2.081, 6.961, 10.082], [-0.079, 5.363, 10.167], [-4.135, 5.629, 10.131], [1.92, 6.953, 10.062], [-5.967, 7.394, 10.148], [-0.264, 8.604, 11.644], [1.914, 4.884, 12.543], [-3.092, 10.461, 12.256], [-0.243, 2.529, 12.08], [-3.913, 7.328, 12.689], [-1.111, 5.914, 13.304], [0.837, 7.2, 14.165], [-6.628, 8.406, 14.875], [-6.348, 5.404, 15.022], [-1.652, 3.673, 15.225], [-4.231, 8.747, 15.665], [-1.581, 7.322, 16.212], [1.675, 5.323, 16.535], [0.077, 1.827, 17.319], [-3.97, 4.597, 17.31], [-4.907, 7.587, 18.453], [-0.968, 4.757, 18.879], [-3.04, 10.086, 18.538], [1.049, 7.676, 19.321], [0.384, 1.69, 20.668], [-4.425, 4.641, 20.669], [2.086, 4.668, 20.479], [-2.128, 7.423, 20.601], [-3.349, 10.106, 22.81], [0.916, 7.039, 22.878], [-4.67, 7.282, 22.883], [-1.17, 4.598, 22.427]]}}], "notes_on_the_results": {"notes": ["in its cell the two crystals have mixed, so the interface isn't abrupt: the barrier there is that of the mixed layer found, and not of the contact's own crystal and face, and the interface energy includes the heat of that reaction, as far as this thin cell and short search let it go", "the search could add or remove atoms at the chemical potentials given, as if from a reservoir, and the interface energy includes what that gained; had the two crystals been their only source, with pure elements left over, the same cells would give −1.69 J/m², or less if those elements reacted in turn"]}, "run_times": ["structure search with the learned potential PET-MAD (113 atoms): 402 s on 16 vCPUs (Intel Xeon).", "r²SCAN relaxation in our DFT code (113 atoms): 400 s on 16 vCPUs (AMD EPYC).", "r²SCAN single point in our DFT code (113 atoms): 1,536 s on 16 vCPUs (AMD EPYC)."]}